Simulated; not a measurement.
{"formula": "ScMg2Pt", "space_group": "F-43m", "property": "plasma frequency and Fermi velocity", "method": {"name": "r²SCAN", "program": "The DFT code and BoltzTraP2 26.3.1", "known_error": "In our tests on 28 metals, its plasma frequencies missed the measured ones by 13% in the median and were mostly too high, most of all in the magnets Fe and FeSn, at 1.7 and 2.6 times the measured."}, "notes": ["BoltzTraP2 interpolated the bands from 104 irreducible k-points. The sums over the Fermi surface are at 300 K, without spin–orbit coupling. The plasma frequency is Drude's, unscreened. All electrons are taken to have one mean free path λ, which isn't calculated. Correlations that make electrons heavier are left out."], "structure": {"cell": {"a": 6.625}, "sites": [["Sc", "4a", 0, 0, 0], ["Mg", "4b", 0.5, 0.5, 0.5], ["Mg", "4c", 0.25, 0.25, 0.25], ["Pt", "4d", 0.75, 0.75, 0.75]], "relaxed_in": "r²SCAN", "starting_structure": "a calculated one from the Open Quantum Materials Database"}, "values": {"plasma_frequency_eV": 4.29, "rms_fermi_velocity_1e5_m_per_s": 4.35, "resistivity_times_mean_free_path_1e-16_ohm_m2": 12.1}, "ground_state": {"method": "r²SCAN", "program": "dft", "energy_above_hull_meV_per_atom": 75, "magnetic_order": "none"}, "notes_on_the_results": {"notes": ["On their own k-mesh, these sums have 0.68 states per eV and atom at the Fermi level.", "The remaining notes are on the crystal's structure and ground state.", "Another structure of this formula, one from Alexandria in space group Cmcm, lies 56 meV per atom below the crystal."]}, "run_times": {"this_property": ["r²SCAN single point with band energies, 3 runs (4 atoms, 9×9×9 k-mesh): from 5 s (bands at 45 k-points) to 31 s (bands at 320 k-points) on 4 vCPUs (Intel Xeon), summing to 42 s.", "BoltzTraP2, band interpolation and Boltzmann transport, 2 runs (4 atoms, 4 bands): 6 s (45 irreducible k-points) and 7 s (104 irreducible k-points) on 4 vCPUs (Intel Xeon).", "Together these used 3.7 vCPU-minutes."]}}